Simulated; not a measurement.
{"formula": "AgSbOSe", "space_group": "P4/nmm", "property": "band gap", "method": {"name": "HSE06, without phonons or spin–orbit coupling, but for the values that name the coupling", "program": "dft", "known_error": "In our tests on 80 compounds of Cu or Ag, HSE06 missed the measured gap by 0.35 eV on average, and was usually too narrow."}, "notes": ["HSE06's band edges were sought on its k-mesh, at points where the ground state's bands lie at or near their edges, and where its own levels pointed to a narrower gap. So a place that symmetry doesn't fix is usually taken from those bands, and is only rough.", "The change that spin–orbit coupling makes to the gap is from HSE06 made self-consistent with it.", "Coordinates of k are in the reciprocal axes of the conventional cell."], "structure": {"origin_choice": 2, "cell": {"a": 3.901, "c": 9.513}, "sites": [["Ag", "2a", 0.75, 0.25, 0], ["Sb", "2c", 0.25, 0.25, 0.3752], ["O", "2b", 0.75, 0.25, 0.5], ["Se", "2c", 0.25, 0.25, 0.7923]], "relaxed_in": "r²SCAN", "starting_structure": "a calculated one from the Open Quantum Materials Database"}, "values": {"band_gap_eV": 0.67, "gap_type": "indirect", "valence_top_at": "near k = (0.19, 0.19, 0)", "conduction_bottom_at": "Z", "least_direct_gap_eV": 1.29, "least_direct_gap_at": "Z", "band_gap_with_spin_orbit_eV": 0.64, "least_direct_gap_with_spin_orbit_eV": 1.16}, "ground_state": {"method": "r²SCAN", "program": "dft", "energy_above_hull_meV_per_atom": 121, "band_gap_eV": 0.34, "band_gap_with_spin_orbit_eV": 0.31, "magnetic_order": "none"}, "run_times": {"this_property": ["HSE06 single point with band energies, 2 runs (8 atoms): 12 s (36 k-points, bands at 3 k-points) and 31 s (147 k-points, bands at 4 k-points) on 16 vCPUs (Intel Xeon).", "HSE06 single point (8 atoms, 147 k-points): 13 s on 16 vCPUs (Intel Xeon).", "HSE06+SOC single point with band energies (8 atoms, 36 k-points, bands at 3 k-points): 83 s on 16 vCPUs (Intel Xeon).", "Together these used 37 vCPU-minutes."]}}